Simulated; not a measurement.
{"formula": "Ba2MgPt", "space_group": "P3m1", "property": "plasma frequency and Fermi velocity", "method": {"name": "r²SCAN+rVV10", "program": "The DFT code and BoltzTraP2 26.3.1", "known_error": "In our tests on 28 metals, its plasma frequencies missed the measured ones by 13% in the median and were mostly too high, most of all in the magnets Fe and FeSn, at 1.7 and 2.6 times the measured."}, "notes": ["BoltzTraP2 interpolated the bands from 2926 irreducible k-points. The sums over the Fermi surface are at 300 K, without spin–orbit coupling. The plasma frequency is Drude's, unscreened. All electrons are taken to have one mean free path λ, which isn't calculated. Correlations that make electrons heavier are left out.", "These are the figures of the magnetic order that is given, and can change much with that order."], "caution": "Some of these results are doubtful; see the notes after them.", "structure": {"cell": {"a": 4.561, "c": 8.955}, "sites": [["Ba", "1a", 0, 0, 0], ["Ba", "1b", "1/3", "2/3", 0.4446], ["Mg", "1c", "2/3", "1/3", 0.7125], ["Pt", "1a", 0, 0, 0.651]], "relaxed_in": "r²SCAN+rVV10", "starting_structure": "a calculated one from the Alexandria database"}, "values": {"plasma_frequency_eV": 0.83, "rms_fermi_velocity_1e5_m_per_s": 2.88, "resistivity_times_mean_free_path_1e-16_ohm_m2": 225, "lowest_plasma_frequency_eV": 0.76, "highest_plasma_frequency_eV": 0.86, "resistivity_times_mean_free_path_along_best_axis_1e-16_ohm_m2": 216, "resistivity_times_mean_free_path_along_worst_axis_1e-16_ohm_m2": 247, "spin_polarisation_of_current_percent": 39}, "ground_state": {"method": "r²SCAN+rVV10", "program": "dft", "energy_above_hull_meV_per_atom": null, "magnetic_order": "ferrimagnetic", "kind_of_order_is_decided_in_this_method": false}, "notes_on_the_results": {"notes": ["The plasma frequency is 0.86 eV in the ab plane and 0.76 along c, with a root mean square of 0.83.", "The resistivity times λ is 216 × 10⁻¹⁶ Ω m² in the ab plane and 247 along c, with a harmonic mean of 225.", "The mean plasma frequency is 0.46 eV for the spin of the positive moments and 0.69 eV for the spin of the negative moments, which add in squares. In these sums the two spins have 0.07 and 0.06 states per eV and atom, with root-mean-square velocities of 2.12 and 3.62 × 10⁵ m/s. With one relaxation time, the current's spin polarisation is 39%, in favour of the spin of the negative moments.", "In this method it has few carriers, whose number rests on a slight overlap of the bands, so these figures are only rough.", "The remaining notes are on the crystal's structure and ground state.", "The magnetic order is undecided, since the lowest states are too close to rank with confidence. The spin density's absolute value adds up to 0.69 μB per formula unit, and the moments within atomic spheres, without their signs, to 0.01. Before it's relaxed, this state lies 6.8 meV per atom below the one without spin, and 7.6 on a finer k-mesh. DFT often gives a metal weak moments that the real one lacks, so this one's may not be real.", "The lowest antiferromagnetic state lies 0.5 meV per atom above this one, with the full k-points and before either is relaxed.", "The ground state leaves out spin–orbit coupling, which would change its few states at the Fermi level.", "A further run with spin–orbit coupling ended with markedly other moments than the ground state's, which may or may not be the coupling's doing.", "The energy above the hull has no value, since the competing phases weren't searched for spins that no one atom holds, which could lower them too. The crystal's state without spin lies at least 108 meV per atom above the hull, by our list of measured and predicted phases in the same method, and perhaps much more."]}, "run_times": {"this_property": ["r²SCAN+rVV10 single point with band energies, 8 runs (4 atoms, 256 k-points, spin-polarised): from 62 s (bands at 320 k-points) to 2.8 min (bands at 192 k-points) on 4 vCPUs (Intel Xeon), summing to 15 min.", "r²SCAN+rVV10 single point with band energies, 2 runs (4 atoms, 256 k-points, bands at 1,463 k-points, spin-polarised): 40 to 44 s each on 16 vCPUs (Intel Xeon).", "BoltzTraP2, band interpolation and Boltzmann transport, 5 runs (4 atoms, 4 bands): from 3 s (69 irreducible k-points) to 68 s (2,926 irreducible k-points) on 4 vCPUs, summing to 88 s.", "Together these used 89 vCPU-minutes."]}}